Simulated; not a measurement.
{"formula": "Rb3Au3Sb2", "space_group": "R-3m", "property": "Bader charges", "method": {"name": "r²SCAN+rVV10, with Bader's analysis of the density", "program": "our DFT code", "known_error": "In our tests on over 100 crystals, our DFT code's and VASP's mean charges of an element differed by 0.01 e in the median, and by about 0.3 e at most, in perchlorates, where our DFT code's match a calculation with all the electrons."}, "notes": ["A Bader charge is not an oxidation state: in a salt it's usually smaller, and in an alloy it also counts how the atoms share the space.", "Our own script averages the atoms' charges, and gives any maximum of the density on a bond between two like atoms of a non-metal or metalloid to those atoms.", "The values leave out spin–orbit coupling.", "The remaining notes are on the crystal's structure and ground state.", "The gap in r²SCAN+rVV10 is typically 20 to 30% too narrow, by our tests."], "values": {"mean_charges_e": {"Rb": 0.77, "Au": -0.52, "Sb": -0.36}, "mean_basin_volumes_Å3": {"Rb": 28.7, "Au": 30.0, "Sb": 41.1}}, "structure": {"cell": {"a": 6.406, "c": 21.78}, "sites": [["Rb", "3a", 0, 0, 0], ["Rb", "6c", 0, 0, 0.4198], ["Au", "9d", 0.5, 0, 0.5], ["Sb", "6c", 0, 0, 0.255]], "relaxed_in": "r²SCAN+rVV10", "starting_structure": "a measured one from the Crystallography Open Database"}, "ground_state": {"method": "r²SCAN+rVV10", "program": "our DFT code", "energy_above_hull_meV_per_atom": 0, "magnetic_order": "none"}, "run_times": {"this_property": ["Our DFT code, r²SCAN+rVV10 single point with Bader charges (8 atoms, 196 k-points): 17 s on 4 vCPUs (AMD EPYC)."]}}